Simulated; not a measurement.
{"material": "amorphous SiO₂/largely crystalline HfO₂ with an oxide layer of 75% Al and 25% Ag", "family": "dipole layers between amorphous silica and largely crystalline hafnia", "design": {"dopant": "Al", "codopant": "Ag", "share": 25}, "added_cations_1e14_per_cm2": {"Ag": 1.81, "Al": 5.44}, "method": "Learned potentials made this structure. NEP89 quenched the two films, and PET-MAD relaxed them, and then, with every mass set to 25 u, melted the middle of the stack at 5000 K, held it at 3200 K for 4.5 ps, cooled it to 1400 K in 9 ps and then to 100 K, and relaxed it. r²SCAN at 500 eV (PAW, Γ point, dipole correction) then relaxed it for up to 12 steps, towards 0.12 eV/Å. Atoms tagged 0 stayed where the potentials put them, and those tagged 2 moved as one body. The undoped stacks' and crystalline oxides' values were calculated beforehand in the DFT code, with the same PAW files. A threshold shift is the vacuum step of a blank, which is the same stack with a layer of HfO₂, less this stack's.", "check_against_measurements": "This method missed its check: for six elements, differences between mean shifts were 0.32 V off, where 0.25 was allowed and predicting no change gives 0.44. That supports a large change's direction, and not its size. The other quantities are unchecked. No measured shift was compared for Ag. Measured with Al alone, in other stacks: +40 mV for each 10¹⁴/cm² (Suarez-Segovia et al., IEEE Electron Device Letters), and +0.12 V for 0.56 nm of its oxide (Zheng et al., IEEE Transactions on Electron Devices, 2022).", "limits": "There is no silicon channel, gate metal or fixed charge, and the layer was put at the interface by hand. The potentials have no explicit long-range electrostatics. PET-MAD's energies favour large dipoles more than r²SCAN's do, so it probably exaggerates differences between layers. The slab's free faces can set its gap. The melt's height is fixed by an assumed volume for each oxide, which the added thickness mostly repeats.", "note": "This is one small glass. Its step scatters from glass to glass by 0.6 to 1.2 V, depending on the layer, so only the mean of many is a prediction. A state's shares are as the DFT code divides it among the atoms, and another division would give other shares.", "zero_of_the_shifts": "The blank only adds HfO₂ to HfO₂, which should shift nothing, yet its vacuum step lies 0.26 ± 0.05 V from that of the stack with no layer, for an unknown cause. So the zero of these shifts is unsure by about that much, and those from the blank were mostly more negative than the measured ones.", "threshold_shift_of_all_cells_V": {"mean": -0.353, "standard_error": 0.078, "cells": 125, "mean_from_the_stack_with_no_layer": -0.095}, "r2SCAN": {"vacuum_step_hafnia_less_silica_eV": -1.29, "slab_gap_eV": 3.338, "highest_filled_state_shares": {"O": 0.46, "Si": 0.02, "Hf": 0.0, "Al": 0.0, "Ag": 0.52}, "lowest_empty_state_shares": {"O": 0.42, "Si": 0.04, "Hf": 0.13, "Al": 0.01, "Ag": 0.4}, "threshold_shift_V": -0.27, "largest_force_left_eV_per_angstrom": 0.089, "dopants": {"Ag": {"effective_coordination_number": 2.93, "oxygen_bond_angstrom": 2.258, "share_of_its_oxygens_on_Si": 0.6, "share_of_its_oxygens_on_Hf": 0.8}, "Al": {"effective_coordination_number": 3.86, "oxygen_bond_angstrom": 1.763, "share_of_its_oxygens_on_Si": 0.45, "share_of_its_oxygens_on_Hf": 0.55}}, "Si_O_Si_bridges": 40, "oxygens_on_one_Si": 16, "O_O_bonds": 0}, "structure_from_the_learned_potentials": {"cell_angstrom": [10.5, 10.5, 29.0], "elements": "O O Si O O O O Si Si O O Si O O O Si O O Si Si Si O O Si O O O Si O O Si Si O O O O O Si Si O O O Si Si O O Si O O Si O O O O O O O O O Si O Si Si O O O O Si Si O O Si O Hf O Hf O Hf Hf O O Hf Hf O O O O Hf O O O O O O O Hf O Hf O Hf O Hf O O Hf O O Hf O O O Hf O Hf O O O O O Hf O O O Hf O O O O Hf Hf O Hf Hf Hf O O O Hf O O O O O Hf Al Al Al O O O Al O O Ag Al Ag O O O O Al O", "tags": "011101000101001110010010000011001100010010101110111010100001101011110111112211121121222211222112111112122111222222221111121112121221121222211222111111111111111111", "positions_angstrom": [[2.293, 9.936, 7.437], [6.834, 0.445, 10.952], [4.44, 9.074, 10.846], [2.567, 5.726, 10.89], [10.026, 10.475, 7.643], [8.928, 7.053, 13.242], [7.614, 9.796, 6.334], [3.198, 8.731, 6.843], [0.568, 2.601, 8.91], [6.562, 2.536, 15.602], [9.346, 1.275, 5.546], [1.111, 8.979, 15.77], [1.461, 1.271, 8.918], [9.196, 4.045, 5.677], [7.045, 10.469, 15.824], [6.229, 6.563, 10.027], [5.029, 9.477, 12.305], [6.15, 9.936, 8.489], [1.002, 10.329, 8.337], [6.068, 1.054, 15.102], [3.392, 6.002, 7.719], [3.493, 7.612, 7.996], [6.362, 6.627, 13.063], [0.441, 7.893, 6.043], [5.853, 1.203, 6.528], [0.282, 7.858, 7.684], [1.754, 5.787, 7.786], [6.083, 5.442, 6.985], [7.612, 7.02, 10.815], [4.408, 0.065, 10.122], [0.398, 6.431, 8.495], [9.341, 2.633, 6.466], [5.678, 5.3, 10.949], [3.477, 3.176, 10.938], [2.081, 8.043, 5.771], [0.166, 2.857, 7.368], [4.703, 9.292, 6.361], [2.919, 4.353, 10.011], [6.062, 10.117, 6.873], [10.09, 9.16, 5.462], [7.281, 4.141, 12.79], [6.029, 2.026, 8.988], [3.873, 4.73, 14.851], [9.2, 10.286, 6.237], [0.764, 9.402, 9.659], [1.478, 3.807, 9.481], [1.478, 9.23, 11.095], [9.614, 5.577, 7.899], [7.549, 9.081, 12.619], [5.938, 5.115, 12.575], [9.776, 2.424, 9.851], [6.267, 6.156, 8.428], [4.756, 4.456, 13.445], [4.55, 5.86, 6.518], [1.433, 0.134, 11.842], [10.116, 6.56, 5.531], [7.469, 5.895, 6.212], [5.995, 3.833, 6.989], [8.076, 2.392, 7.446], [5.879, 0.56, 9.631], [2.941, 8.611, 10.846], [9.087, 5.544, 6.322], [6.457, 10.246, 12.406], [3.85, 4.76, 8.689], [0.9, 7.961, 11.917], [1.691, 9.067, 17.345], [5.284, 7.878, 10.184], [1.182, 6.429, 11.398], [6.465, 2.39, 7.471], [6.442, 0.924, 13.499], [0.24, 6.393, 10.072], [7.642, 7.454, 12.435], [6.387, 4.534, 19.861], [9.774, 3.235, 18.424], [4.697, 0.529, 21.529], [8.189, 1.791, 23.108], [2.17, 9.802, 14.894], [1.277, 5.781, 19.347], [2.338, 1.933, 12.055], [6.435, 2.942, 23.537], [5.371, 5.403, 17.663], [8.095, 3.813, 14.644], [9.936, 4.377, 22.006], [8.026, 9.853, 17.907], [4.697, 5.779, 21.523], [9.942, 0.501, 23.482], [1.186, 0.534, 21.524], [4.691, 7.039, 23.105], [0.767, 7.481, 15.218], [4.73, 9.6, 18.007], [9.945, 8.192, 23.535], [8.193, 8.507, 21.722], [4.694, 8.506, 21.716], [4.985, 2.346, 18.28], [9.112, 2.199, 15.204], [4.69, 1.791, 23.108], [6.59, 7.17, 19.492], [4.935, 6.039, 19.481], [10.095, 6.879, 19.064], [6.398, 3.633, 17.477], [9.954, 9.844, 19.911], [1.187, 1.792, 23.107], [2.318, 4.488, 14.578], [1.186, 3.258, 21.715], [1.189, 7.042, 23.102], [2.849, 9.814, 19.784], [10.391, 1.22, 17.72], [9.01, 0.568, 16.363], [6.446, 0.501, 23.48], [4.689, 3.253, 21.713], [2.939, 5.749, 23.467], [9.942, 9.629, 22.008], [8.185, 5.785, 21.525], [2.938, 4.372, 22.003], [8.187, 3.258, 21.717], [1.181, 5.782, 21.522], [4.653, 0.587, 15.585], [1.137, 4.19, 17.957], [6.972, 4.992, 15.734], [8.325, 0.57, 19.454], [8.282, 4.632, 17.959], [2.94, 8.189, 23.533], [4.229, 3.761, 16.144], [4.552, 0.675, 19.379], [9.977, 4.571, 19.942], [6.44, 5.749, 23.481], [0.762, 2.878, 12.679], [6.44, 8.191, 23.538], [2.96, 3.089, 17.644], [6.445, 9.624, 22.011], [8.197, 0.534, 21.526], [0.986, 0.574, 19.374], [8.284, 6.074, 19.417], [6.438, 4.376, 22.008], [6.41, 0.026, 19.9], [9.937, 2.943, 23.535], [2.94, 0.5, 23.475], [8.191, 7.039, 23.109], [2.938, 2.941, 23.533], [3.049, 4.677, 19.827], [9.989, 1.963, 19.962], [1.192, 8.509, 21.711], [9.936, 5.75, 23.477], [2.943, 9.625, 22.008], [10.3, 6.58, 14.124], [6.444, 9.338, 17.183], [3.104, 8.745, 18.327], [2.303, 1.776, 16.466], [2.671, 1.77, 19.221], [9.899, 4.832, 14.633], [0.858, 4.2, 13.768], [7.933, 2.139, 18.114], [3.211, 1.691, 13.668], [8.528, 3.531, 11.116], [2.986, 0.807, 15.163], [9.661, 0.952, 11.561], [0.704, 5.688, 12.748], [3.068, 7.084, 18.91], [4.311, 6.221, 15.258], [6.454, 7.796, 16.528], [5.798, 6.311, 16.138], [10.16, 9.735, 15.668]]}, "structure_after_r2SCAN": {"cell_angstrom": [10.5, 10.5, 29.0], "elements": "O O Si O O O O Si Si O O Si O O O Si O O Si Si Si O O Si O O O Si O O Si Si O O O O O Si Si O O O Si Si O O Si O O Si O O O O O O O O O Si O Si Si O O O O Si Si O O Si O Hf O Hf O Hf Hf O O Hf Hf O O O O Hf O O O O O O O Hf O Hf O Hf O Hf O O Hf O O Hf O O O Hf O Hf O O O O O Hf O O O Hf O O O O Hf Hf O Hf Hf Hf O O O Hf O O O O O Hf Al Al Al O O O Al O O Ag Al Ag O O O O Al O", "tags": "011101000101001110010010000011001100010010101110111010100001101011110111112211121121222211222112111112122111222222221111121112121221121222211222111111111111111111", "positions_angstrom": [[2.293, 9.936, 7.437], [6.967, 0.348, 10.858], [4.535, 9.06, 10.903], [2.641, 5.704, 10.852], [10.026, 10.475, 7.643], [9.074, 6.889, 13.229], [7.614, 9.796, 6.334], [3.198, 8.731, 6.843], [0.568, 2.601, 8.91], [7.002, 2.281, 15.522], [9.346, 1.275, 5.546], [1.518, 8.707, 15.579], [1.461, 1.271, 8.918], [9.196, 4.045, 5.677], [7.418, 10.192, 15.586], [6.299, 6.562, 10.01], [5.231, 9.414, 12.323], [6.15, 9.936, 8.489], [1.002, 10.329, 8.337], [6.445, 0.846, 14.975], [3.392, 6.002, 7.719], [3.493, 7.612, 7.996], [6.517, 6.522, 13.024], [0.441, 7.893, 6.043], [5.853, 1.203, 6.528], [0.282, 7.858, 7.684], [1.754, 5.787, 7.786], [6.083, 5.442, 6.985], [7.717, 6.956, 10.769], [4.469, 0.093, 10.22], [0.398, 6.431, 8.495], [9.341, 2.633, 6.466], [5.754, 5.276, 10.878], [3.608, 3.129, 10.822], [2.081, 8.043, 5.771], [0.166, 2.857, 7.368], [4.703, 9.292, 6.361], [2.949, 4.317, 9.989], [6.062, 10.117, 6.873], [10.09, 9.16, 5.462], [7.39, 4.051, 12.64], [6.029, 2.026, 8.988], [4.09, 4.588, 14.736], [9.2, 10.286, 6.237], [0.863, 9.353, 9.632], [1.495, 3.792, 9.485], [1.522, 9.191, 11.09], [9.614, 5.577, 7.899], [7.758, 8.963, 12.546], [6.062, 5.044, 12.47], [9.828, 2.319, 9.878], [6.267, 6.156, 8.428], [4.875, 4.352, 13.285], [4.55, 5.86, 6.518], [1.424, 0.088, 11.835], [10.116, 6.56, 5.531], [7.469, 5.895, 6.212], [5.995, 3.833, 6.989], [8.076, 2.392, 7.446], [5.927, 0.557, 9.634], [3.03, 8.631, 10.927], [9.087, 5.544, 6.322], [6.687, 10.138, 12.307], [3.85, 4.76, 8.689], [0.962, 7.905, 11.894], [2.094, 8.878, 17.178], [5.364, 7.881, 10.188], [1.256, 6.387, 11.366], [6.465, 2.39, 7.471], [6.776, 0.85, 13.365], [0.274, 6.355, 10.07], [7.81, 7.336, 12.397], [6.911, 4.191, 19.514], [10.309, 2.911, 18.134], [5.245, 0.184, 21.204], [8.737, 1.445, 22.783], [2.652, 9.434, 14.714], [1.814, 5.453, 19.045], [2.602, 1.741, 11.876], [6.983, 2.596, 23.212], [5.797, 5.088, 17.411], [8.35, 3.522, 14.354], [10.484, 4.031, 21.681], [8.556, 9.54, 17.567], [5.245, 5.433, 21.199], [10.49, 0.155, 23.158], [1.734, 0.189, 21.2], [5.239, 6.693, 22.781], [1.048, 7.202, 15.157], [5.23, 9.257, 17.703], [10.493, 7.846, 23.21], [8.741, 8.161, 21.397], [5.242, 8.16, 21.392], [5.497, 2.045, 18.044], [9.418, 1.805, 14.647], [5.238, 1.446, 22.784], [7.145, 6.848, 19.208], [5.453, 5.796, 19.192], [10.659, 6.592, 18.759], [6.947, 3.388, 17.397], [10.501, 9.51, 19.582], [1.735, 1.446, 22.782], [2.517, 4.431, 14.536], [1.734, 2.913, 21.391], [1.737, 6.696, 22.777], [3.392, 9.464, 19.484], [10.798, 0.906, 17.379], [9.42, 0.305, 16.017], [6.994, 0.155, 23.155], [5.237, 2.907, 21.389], [3.487, 5.404, 23.143], [10.49, 9.283, 21.684], [8.733, 5.439, 21.2], [3.486, 4.026, 21.678], [8.735, 2.912, 21.393], [1.729, 5.436, 21.197], [5.022, 0.392, 15.413], [1.644, 3.867, 17.678], [7.347, 4.719, 15.503], [8.886, 0.234, 19.13], [8.848, 4.358, 17.662], [3.488, 7.843, 23.209], [4.5, 3.5, 15.88], [5.081, 0.344, 19.081], [10.502, 4.27, 19.634], [6.988, 5.404, 23.156], [1.13, 2.797, 12.555], [6.988, 7.845, 23.214], [3.453, 2.771, 17.435], [6.993, 9.279, 21.686], [8.745, 0.188, 21.202], [1.534, 0.195, 18.972], [8.876, 5.786, 19.115], [6.986, 4.03, 21.683], [6.956, -0.319, 19.559], [10.485, 2.597, 23.21], [3.488, 0.154, 23.151], [8.739, 6.693, 22.785], [3.486, 2.595, 23.208], [3.58, 4.344, 19.496], [10.568, 1.625, 19.638], [1.74, 8.163, 21.387], [10.484, 5.405, 23.153], [3.491, 9.279, 21.684], [10.443, 6.378, 14.108], [6.945, 9.008, 16.923], [3.599, 8.438, 18.016], [2.698, 1.414, 16.326], [3.197, 1.412, 19.001], [10.113, 4.585, 14.53], [1.124, 4.093, 13.655], [8.45, 1.853, 17.865], [3.487, 1.43, 13.473], [8.546, 3.368, 11.017], [3.361, 0.514, 14.958], [9.813, 1.274, 12.297], [0.844, 5.591, 12.7], [3.58, 6.776, 18.592], [4.615, 6.036, 15.195], [6.963, 7.468, 16.269], [6.195, 6.025, 15.904], [10.622, 9.527, 15.335]]}, "run_times": ["melt and quench of 2 cells with the learned potential PET-MAD, 64 runs (162 atoms): 2,179 to 6,500 s each on 4 vCPUs (AMD EPYC, Intel Xeon).", "r²SCAN relaxation, 127 runs (162 atoms): 92 to 948 s each on 16 vCPUs (AMD EPYC, Intel Xeon).", "HSE06 single point, 4 runs (162 atoms): 328 to 1,134 s each on 16 vCPUs (AMD EPYC, Intel Xeon)."]}